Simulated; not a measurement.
{"formula": "CsBi4Te6", "space_group": "C2/m", "property": "the gap and the moments in a hybrid functional", "method": {"name": "a hybrid functional, starting from the crystal as relaxed in r²SCAN+rVV10", "program": "dft", "settings": {"hybrid": "r2SCAN0"}, "run_in": "r²SCAN0", "as_run": ["The DFT code calculated the crystal as relaxed in r²SCAN+rVV10, with no atom moved, in r²SCAN0, which has 25% exact exchange at every range, with the rest of exchange and correlation from r²SCAN."], "in_general": "Bands and any moments are made self-consistent in the hybrid from the ground state's magnetic order, with atoms held and without spin–orbit coupling. The less a crystal screens, the more exact exchange it needs. In our tests against 125 nonmagnetic solids' measured gaps, HSE06 was mostly nearer where PBE0 gave under 5 eV, which averaged 0.5 too wide. PBE0 was nearer above. Beyond 6.5 eV both fell short. The DFT code gives the levels and the moments, and our own scripts find the band edges among them.", "caveats": ["Spin–orbit coupling, which is left out, may narrow or close this gap. In our tests on 266 insulators with bismuth, pooled over methods from PBE and r²SCAN to hybrids and G₀W₀, it took 0.45 eV off the gap in the median, and up to 1.7."]}, "notes": ["The DFT code calculated the crystal as relaxed in r²SCAN+rVV10, with no atom moved, in r²SCAN0, which has 25% exact exchange at every range, with the rest of exchange and correlation from r²SCAN."], "values": {"band_gap_by_r²SCAN0_in_eV": 1.36}, "structure": {"cell": {"a": 52.026, "b": 4.397, "c": 14.53, "beta": 101.23}, "sites": [["Cs", "4i", 0.0542, 0, 0.0111], ["Cs", "4i", 0.3129, 0, 0.9845], ["Bi", "4i", 0.0149, 0, 0.2931], ["Bi", "4i", 0.0404, 0, 0.6387], ["Bi", "4i", 0.1359, 0, 0.2515], ["Bi", "4i", 0.1634, 0, 0.5912], ["Bi", "4i", 0.2646, 0, 0.2431], ["Bi", "4i", 0.2873, 0, 0.5894], ["Bi", "4i", 0.3848, 0, 0.223], ["Bi", "4i", 0.4105, 0, 0.5605], ["Te", "4i", 0.0808, 0, 0.2882], ["Te", "4i", 0.1055, 0, 0.6006], ["Te", "4i", 0.1244, 0, 0.9186], ["Te", "4i", 0.2027, 0, 0.2576], ["Te", "4i", 0.2251, 0, 0.575], ["Te", "4i", 0.2393, 0, 0.8976], ["Te", "4i", 0.3242, 0, 0.2592], ["Te", "4i", 0.346, 0, 0.5721], ["Te", "4i", 0.3775, 0, 0.8881], ["Te", "4i", 0.4418, 0, 0.2182], ["Te", "4i", 0.4665, 0, 0.5345], ["Te", "4i", 0.4922, 0, 0.8523]], "relaxed_in": "r²SCAN+rVV10", "starting_structure": "a measured one from the Crystallography Open Database"}, "notes_on_the_results": {"notes": ["Band gap (r²SCAN0): 1.36 eV, indirect, from Γ to a point near k = (0.45, 0, −0.16). At their nearest, the two edges' k-points lie 0.08 Å⁻¹ apart. The least direct gap is 1.39 eV, at a point near k = (0.52, 0, −0.04). Spin–orbit coupling, which is left out, may narrow or close this gap. In our tests on 266 insulators with bismuth, pooled over methods from PBE and r²SCAN to hybrids and G₀W₀, it took 0.45 eV off the gap in the median, and up to 1.7. r²SCAN+rVV10's own gap is 0.54 eV, and its least direct gap is 0.56 eV. Here k is in the reciprocal axes of the conventional cell."]}, "run_times": {"this_calculation": ["r²SCAN0 single point (44 atoms, 10 k-points): 1.8 min on 32 vCPUs (AMD EPYC).", "r²SCAN0 single point with band energies (44 atoms, 10 k-points, bands at 3 k-points): 8.5 min on 32 vCPUs (Intel Xeon).", "Together these used 5.5 vCPU-hours."]}}